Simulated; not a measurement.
{"formula": "YAlO3", "space_group": "R-3c", "property": "Bader charges", "method": {"name": "r²SCAN, with Bader's analysis of the density", "program": "our DFT code", "known_error": "In our tests on over 100 crystals, our DFT code's and VASP's mean charges of an element differed by 0.01 e in the median, and by about 0.3 e at most, in perchlorates, where our DFT code's match a calculation with all the electrons."}, "notes": ["A Bader charge is not an oxidation state: in a salt it's usually smaller, and in an alloy it also counts how the atoms share the space.", "Our own script averages the atoms' charges, and gives any maximum of the density on a bond between two like atoms of a non-metal or metalloid to those atoms.", "The remaining notes are on the crystal's structure and ground state.", "The gap in r²SCAN is typically 20 to 30% too narrow, by our tests."], "caution": "The crystal's structure or ground state is in some doubt; see the notes after the results.", "values": {"mean_charges_e": {"Y": 2.23, "Al": 2.6, "O": -1.61}, "mean_basin_volumes_Å3": {"Y": 11.9, "Al": 3.0, "O": 11.8}}, "structure": {"cell": {"a": 5.261, "c": 12.638}, "sites": [["Y", "6a", 0, 0, 0.25], ["Al", "6b", 0, 0, 0], ["O", "18e", 0.4264, 0, 0.25]], "relaxed_in": "r²SCAN", "starting_structure": "a calculated one from the Open Quantum Materials Database"}, "ground_state": {"method": "r²SCAN", "program": "our DFT code", "energy_above_hull_meV_per_atom": 26, "magnetic_order": "none"}, "notes_on_the_results": {"notes": ["The remaining notes are on the crystal's structure and ground state.", "The crystal lies 26 meV per atom above another structure of this formula, one from the Materials Project in space group Pnma."]}, "run_times": {"this_property": ["Our DFT code, r²SCAN single point with Bader charges (10 atoms, 7×7×7 k-mesh): 7 s on 4 vCPUs (AMD EPYC)."]}}